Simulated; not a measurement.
{"formula": "Na2NbO3F", "space_group": "P4/nmm", "property": "spin–orbit splittings at the band edges", "method": {"name": "r²SCAN with spin–orbit coupling", "program": "dft", "known_error": "In our tests on 11 semiconductors with no atom heavier than tellurium, r²SCAN's split-off energies were typically 5% under the measured ones (in Carrier and Wei, arXiv:cond-mat/0403409), while its gaps are usually too narrow, and its spin splittings have had only one test against measurement (Sakano et al., arXiv:1205.3005)."}, "notes": ["The bands, and so the gap, were made self-consistent with spin–orbit coupling, with no atom moved.", "The crystal has an inversion, which with time reversal keeps every level twofold, so no band's spins are split.", "Coordinates of k are in the reciprocal axes of the conventional cell.", "The remaining notes are on the crystal's structure and ground state.", "The gap in r²SCAN is typically 20 to 30% too narrow, by our tests."], "values": {"r²SCAN_gap_without_the_coupling_eV": 2.29, "r²SCAN_gap_with_the_coupling_eV": 2.29, "valence_top_at": "near k = (0.5, 0.5, 0.42)", "conduction_bottom_at": "Γ", "valence_spin_splitting_meV": 0, "valence_spin_splitting_coefficient_α_eV_Å": 0, "conduction_spin_splitting_meV": 0, "conduction_spin_splitting_coefficient_α_eV_Å": 0}, "structure": {"origin_choice": 2, "cell": {"a": 3.913, "c": 12.127}, "sites": [["Na", "2c", 0.25, 0.25, 0.0949], ["Na", "2c", 0.25, 0.25, 0.3977], ["Nb", "2c", 0.25, 0.25, 0.7583], ["O", "2c", 0.25, 0.25, 0.9083], ["O", "4f", 0.75, 0.25, 0.2614], ["F", "2c", 0.25, 0.25, 0.5784]], "relaxed_in": "r²SCAN", "starting_structure": "a calculated one from the Open Quantum Materials Database"}, "ground_state": {"method": "r²SCAN", "program": "dft", "energy_above_hull_meV_per_atom": 57, "magnetic_order": "none"}, "notes_on_the_results": {"notes": ["Without the coupling, neither edge is a threefold level that lies clear of the other bands, so no split-off energy is given."]}, "run_times": {"this_property": ["r²SCAN+SOC single point with band energies (14 atoms, 50 k-points, with a search for the band edges over many further k-points): 9 s on 16 vCPUs (Intel Xeon)."]}}